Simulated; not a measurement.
{"formula": "ZrCr2", "space_group": "I4_1/amd", "property": "phonon-limited electrical resistivity", "method": {"name": "An attempt at harmonic phonons and their coupling to the electrons by linear response in r²SCAN, without spin–orbit coupling, and then at the Boltzmann equation, whose result our own script scales to the converged plasma energy", "program": "dft", "known_error": "In our tests it gave 0.35 to 1.6 times the measured resistivities of 37 compounds, and typically 0.85 times."}, "notes": ["The remaining notes are on the crystal's structure and ground state.", "r²SCAN puts the magnetic metals Cr, Fe and Co too low in energy beside many of their compounds, so one that has been made can seem unstable, most of all where that element is among its competing phases.", "r²SCAN can give a metal moments that are too large, or that the real one lacks, and can choose the wrong order.", "r²SCAN's large moments on Cr made several metals' volumes over 5% too large in our tests."], "caution": "Some of these results are doubtful; see the notes after them.", "values": {"resistivity_300K_microohm_cm": null}, "structure": {"origin_choice": 2, "cell": {"a": 5.372, "c": 6.942}, "sites": [["Zr", "4a", 0, 0.75, 0.125], ["Cr", "8d", 0, 0, 0.5]], "relaxed_in": "r²SCAN", "starting_structure": "a measured one from the Crystallography Open Database"}, "ground_state": {"method": "r²SCAN", "program": "dft", "energy_above_hull_meV_per_atom": 119, "magnetic_order": "antiferromagnetic"}, "notes_on_the_results": {"notes": ["No value is given. The ground state has moments, which a run in PBEsol didn't keep, and this calculation is of the crystal without them.", "The run's numbers follow all the same. They may be far off.", "The DFT code relaxed the crystal again in r²SCAN, where its volume is 10.4% smaller, its cell's proportions change by 9% and its space group becomes Fd-3m. Linear response gave its harmonic phonons and their coupling to the electrons, on a mesh that stands for a supercell 12 Å wide. The electrons' smearing of 0.4 eV, with which the phonons were calculated, can hide a weak charge-density wave. For the sums over the Fermi surface, the phonons and their coupling were interpolated onto a much denser mesh.", "By the Boltzmann equation, phonons give a perfect crystal 19.0 μΩ cm at 300 K.", "Carriers, in r²SCAN: a plasma energy of 3.99 eV, 0.53 states per eV per atom at the Fermi level, and a root mean square speed of 0.41 × 10⁶ m/s. The density of states is averaged over much less than 0.1 eV, and a mean over that range differs from it.", "Scattering: λ = 0.27, and λ_tr = 0.27 with each collision counted by how much it turns the current. Half of λ_tr comes from phonons under 23.2 meV. The lifetime, by Drude's formula, is 16.2 fs.", "In μΩ cm, the resistivity is 1207 λ_tr over the square of the plasma energy in eV, times 0.92 for how fully 300 K excites the phonons, and times 0.99 for the rest: the current favours the states that scatter least, and the bands change within kT of the Fermi level. With only the temperature and the phonons' excitation changed, as in Ziman's formula, it rises by 0.384% per K at 300 K, and falls to 2.08 μΩ cm at 77 K, where that formula errs high. Half of the resistivity at 77 K comes from phonons under 19.8 meV.", "The mean free path, weighted by the current, is 7.71 nm. A square wire 8 nm wide along the best of three directions at right angles would have 34.9 μΩ cm, if its walls scatter every electron diffusely. Wires in other directions may differ: in our two tests on cubic metals, they gave up to 7% more in NiAl, and about twice as much in ReO₃.", "By Drude's formula, the resistivity is scaled from the plasma energy on the Fermi surface's mesh to the converged one. The mean free path isn't scaled, and its change with the mesh isn't given. With an eighth of the points on the mesh for the Fermi surface, the resistivity comes out within 1%, and the wire's differs by under 1%. The full mesh's density of states is within 3% of the converged one. The phonons' own mesh wasn't refined. At q = (0.5, 0.5, 0.5) in the reciprocal axes of the cell that it relaxes to, in another space group, where a distortion would double the primitive cell, the phonons are merely interpolated, so an instability there could be missed.", "The remaining notes are on the crystal's structure and ground state.", "Its volume ends 7% larger than in the measured structure from which it began, which is beyond the usual error.", "The crystal's relaxation began in space group Fd-3m with 6 atoms in the primitive cell, and didn't keep that symmetry."]}, "run_times": {"this_property": ["r²SCAN single point (6 atoms, 5×5×5 k-mesh): 8 s on 4 vCPUs (AMD EPYC).", "r²SCAN relaxation, 2 runs (6 atoms): 10 s (432 k-points, 3 steps) and 13 s (7×7×7 k-mesh, 6 steps) on 4 vCPUs (AMD EPYC).", "r²SCAN relaxation (6 atoms, 10×10×10 k-mesh, 2 steps): 9 s on 16 vCPUs (AMD EPYC).", "r²SCAN DFPT electron–phonon coupling with its ground state, Boltzmann resistivity and Eliashberg equations (6 atoms, 432 k-points, 16-point q-mesh, 8,192-point fine k- and q-mesh): 34 min on 32 vCPUs (AMD EPYC).", "Together these used 18 vCPU-hours."]}}